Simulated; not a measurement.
{"formula": "Y3AuS", "space_group": "Pnma", "property": "electric field gradients and quadrupole couplings", "method": {"name": "r²SCAN+rVV10", "program": "dft", "known_error": "These runs use's own PAW data, which differ from the ground state's."}, "notes": ["The gradients are for atoms at rest. Vzz is the tensor's principal value of largest size. A coupling is the size of eQVzz/h, for the isotope's tabulated quadrupole moment Q (Stone, IAEA, INDC(NDS)-0833, 2021). A site's number counts its element's sites in the structure's order.", "Spin–orbit coupling is left out, which can move the gradients at and beside Au. In our tests it moved some heavy elements' by next to nothing, and Bi's in Bi₂Se₃ by over half."], "caution": "Some of these results are doubtful; see the notes after them.", "structure": {"cell": {"a": 8.871, "b": 3.818, "c": 14.663}, "sites": [["Y", "4c", 0.0096, 0.25, 0.1094], ["Y", "4c", 0.1598, 0.25, 0.5502], ["Y", "4c", 0.3204, 0.25, 0.7889], ["Au", "4c", 0.4069, 0.25, 0.1958], ["S", "4c", 0.1819, 0.25, 0.9549]], "relaxed_in": "r²SCAN+rVV10", "starting_structure": "a calculated one from the Alexandria database"}, "values": {"sites": {"Y1": {"Vzz_1e21_V_per_m2": -2.21, "asymmetry": 0.35}, "Y2": {"Vzz_1e21_V_per_m2": 3.78, "asymmetry": 0.02}, "Y3": {"Vzz_1e21_V_per_m2": -2.92, "asymmetry": 0.04}, "Au": {"Vzz_1e21_V_per_m2": -22.3, "asymmetry": 0.82, "Vzz_axis": "at 83° to its shortest bond (to Y)", "isotope": "197Au", "quadrupole_coupling_size_MHz": 295, "highest_NQR_line_MHz": 163}, "S": {"Vzz_1e21_V_per_m2": 0.73, "asymmetry": 0.9, "isotope": "33S", "quadrupole_coupling_size_MHz": 1.23, "highest_NQR_line_MHz": 0.695}}}, "ground_state": {"method": "r²SCAN+rVV10", "program": "dft", "energy_above_hull_meV_per_atom": 37, "magnetic_order": "none"}, "notes_on_the_results": {"notes": ["By Löwdin's projections in the DFT code, Au's d orbitals hold 9.54 electrons, and dxy + dx²−y² − (dxz + dyz)/2 − dz² is 0.00, with z along the axis of Vzz. These counts move charge from anions to cations, so they compare only between sites with like neighbours, and to about 0.03 electron. A positive imbalance makes Vzz more positive, but uneven p orbitals, which aren't counted, often outweigh it.", "The gradient at Au is less sure than the known error says. Those of linear gold(I) were 11 to 38% too small, and those of square-planar gold(III) up to 1.9 mm/s off, most of all where the measured one is near zero.", "At Y1, Y2, Y3 and S, a coarser mesh of k-points may change the gradient by up to a quarter, or by 0.04 × 10²¹ V/m² where it is small.", "Where the asymmetry is near 1, Vzz's sign and axis say little."]}, "run_times": {"this_property": ["r²SCAN+rVV10 single point with electric field gradients (20 atoms, 360 k-points): 99 s on 4 vCPUs (Intel Xeon).", "r²SCAN+rVV10 single point with electric field gradients on a coarser k-mesh as a check (20 atoms, 198 k-points): 2.4 min on 4 vCPUs (Intel Xeon).", "r²SCAN+rVV10 single point (20 atoms, 198 k-points): 38 s on 16 vCPUs (Intel Xeon).", "Together these used 26 vCPU-minutes."]}}